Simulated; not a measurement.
{"formula": "Cu2In2SeS3", "space_group": "C2", "property": "point defect", "of": {"defect": "Se vacancy"}, "method": {"name": "r²SCAN supercell at one k-point, searched from several starting structures in PBEsol, corrected for its size, and set against HSE06's band edges", "program": "VASP 6.6.1, with our DFT code for the band edges and the permittivity, and pydefect 0.10.1 for the correction", "known_error": "Seven anion vacancies' levels were 0.6 eV from measured ones on average; formation energies were 0.5 eV off for Schottky and Frenkel pairs, nearly all in halides, and a like calculation of neutral oxygen vacancies was 0.8 eV off."}, "notes": ["The remaining notes are on the crystal's structure and ground state.", "r²SCAN puts Cu's and Ag's filled d levels too high, so such a compound's gap is typically 0.6 to 1.1 eV too narrow, and can close."], "caution": "Some of these results are doubtful; see the notes after them.", "values": {"host_band_gap_eV": 1.09, "stable_charges": [0], "further_charges_may_be_stable": true, "transition_levels": [], "formation_energy_with_fermi_level_at_valence_band_top_eV": {"0": 1.06}, "formation_energy_with_fermi_level_in_mid_gap_eV": 1.06, "growth_for_these_energies": {"favours_the_defect": "most", "chemical_potentials_from_elements_at_0_K_eV": {"Se": -0.87}, "in_equilibrium_with": ["elemental Cu", "solid CuInS₂ from the Materials Project", "solid InSe from the Materials Project"]}, "opposite_growth": {"chemical_potentials_from_elements_at_0_K_eV": {"Se": 0.0}, "in_equilibrium_with": ["elemental Se"], "adds_to_formation_energy_eV": 0.87}}, "structure": {"cell": {"a": 12.565, "b": 5.593, "c": 5.586, "beta": 116.28}, "sites": [["Cu", "4c", 0.1324, 0, 0.3984], ["In", "4c", 0.1263, 0.4805, 0.8717], ["Se", "2a", 0, 0.7727, 0], ["S", "2b", 0, 0.2086, 0.5], ["S", "4c", 0.25, 0.7368, 0.7243]], "relaxed_in": "r²SCAN", "starting_structure": "a calculated one from the Open Quantum Materials Database"}, "ground_state": {"method": "r²SCAN", "program": "our DFT code", "energy_above_hull_meV_per_atom": 3, "magnetic_order": "none"}, "notes_on_the_results": {"notes": ["Charges from +2 to 0 were calculated, in a supercell of 48 atoms whose images lie 10.5 Å apart. There, at one mean-value k-point, away from Γ, VASP relaxed six defect structures with PBEsol, and then, with r²SCAN, the best at each charge that the defect held. A relaxation stops, often at its first step in the second functional, once it is predicted to gain under 4 meV more in the first or 8 meV in the second, and that gain is counted. One that runs out of steps may have up to 50 meV left. The size correction (after Kumagai and Oba) uses a static permittivity of 11.1 to 11.9 by axis, from our DFT code's perturbation theory with r²SCAN. That functional gives this crystal a direct gap of only 0.29 eV, so the permittivity is a rough one, from a coarse k-mesh that avoids the points of high symmetry.", "Aligned by the mean electrostatic potential, HSE06's valence-band top lies 0.66 eV below r²SCAN's, and its conduction-band bottom 0.12 eV above r²SCAN's, whose gap is 0.30 eV with the supercell's settings. Unless it is said below, a deep level stays put while those edges move, so its depth changes by that edge's shift.", "The defect is neutral at every Fermi level, with no level in the gap.", "At a charge of 0, its 2 nearest Cu (at first 2.46 Å away) move about 0.45 Å outwards, and its 2 nearest In (at first 2.59 Å away) move about 0.5 Å inwards.", "These energies put the crystal 3 meV per atom above its competing phases of other formulas, which is within the functional's error, so it is taken as level with them, which narrows the chemical potentials' range or fixes them.", "No run was made at a negative charge, since the search stops where PBEsol shows no level of the defect's own for more electrons, so such a state isn't ruled out."]}, "run_times": {"this_property": ["Our DFT code, r²SCAN single point (8 atoms, 48 k-points): 8 s on 4 vCPUs (AMD EPYC).", "Our DFT code, HSE06 single point (8 atoms, 100 k-points): 77 s on 16 vCPUs (AMD EPYC).", "Our DFT code, r²SCAN single point with band energies (8 atoms, 135 k-points, bands at 4 k-points): 17 s on 4 vCPUs (AMD EPYC).", "Our DFT code, r²SCAN DFPT permittivity and Born charges with their ground state (8 atoms, 48 k-points): 1.9 min on 16 vCPUs (AMD EPYC).", "Our DFT code, r²SCAN DFPT Γ-point phonons with their ground state (8 atoms, 48 k-points): 12 min on 16 vCPUs (AMD EPYC).", "pydefect, finite-size charge corrections, 3 runs: 2 s each on 4 vCPUs (Intel Xeon), summing to 6 s.", "Its runs, timed or not, include those on the perfect crystal, and any on an element, but not those behind its hull of competing phases."]}}